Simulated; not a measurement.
{"series": "Responses to fields and strains: HfO2 with 1 X on cation sites and 1 anion vacancy, in a cell of 32 formula units, as a (001) film at +1% strain", "what_changes": "the element X", "about": "These values are gathered from the members' own records, and the series may have further members that aren't given here. A pair of members is compared in the methods that have both. The methods disagree on it if two put it in opposite orders, each by more than any stated margin, and it's otherwise too close to tell if one is within that margin. Signs are counted likewise. A percentage is null where the mean size is within the margin. Agreement between methods doesn't show that they're right.", "quantities": [{"quantity": "the polar phase's static permittivity normal to the film", "methods_and_checks": ["DFT, for one domain at 0 K, from structures that the learned potential PET-MAD proposed. Each functional has its own relaxations. Against measurements, the static permittivity of stress-free cells in r²SCAN+rVV10 had errors of −31 to +145% (8 values) in HfO2 and its alloys and −11 to +27% (6 values) in ZrO2 and its alloys."], "members": [{"member": "Sr", "r²SCAN+rVV10": 22.8, "r²SCAN": 23.9, "PBEsol": 23.9, "LDA": 22.3}, {"member": "Mg", "r²SCAN+rVV10": 22.3, "r²SCAN": 23.3, "PBEsol": 23.4, "LDA": 21.8}, {"member": "Ca", "r²SCAN+rVV10": 22.6, "r²SCAN": 23.5, "PBEsol": 23.6, "LDA": 22.0}, {"member": "Ba", "r²SCAN+rVV10": 23.1, "r²SCAN": 24.2, "PBEsol": 24.2, "LDA": 22.5}], "agreement": {"margin": 0.2, "all methods": {"on_each_member's_sign": {"agree": 4, "disagree": 0}, "on_each_pair's_order": {"agree": 3, "disagree": 0, "too_close_to_tell": 3}}, "r²SCAN against r²SCAN+rVV10": {"on_each_member's_sign": {"agree": 4, "disagree": 0}, "on_each_pair's_order": {"agree": 4, "disagree": 0, "too_close_to_tell": 2}, "mean_difference": 1.02, "mean_absolute_difference_as_percent_of_the_mean_size": 4.5, "mean_absolute_difference_in_changes_between_members_as_percent_of_their_mean_size": 26.9}, "PBEsol against r²SCAN+rVV10": {"on_each_member's_sign": {"agree": 4, "disagree": 0}, "on_each_pair's_order": {"agree": 4, "disagree": 0, "too_close_to_tell": 2}, "mean_difference": 1.07, "mean_absolute_difference_as_percent_of_the_mean_size": 4.7, "mean_absolute_difference_in_changes_between_members_as_percent_of_their_mean_size": 11.5}, "LDA against r²SCAN+rVV10": {"on_each_member's_sign": {"agree": 4, "disagree": 0}, "on_each_pair's_order": {"agree": 3, "disagree": 0, "too_close_to_tell": 3}, "mean_difference": -0.55, "mean_absolute_difference_as_percent_of_the_mean_size": 2.4, "mean_absolute_difference_in_changes_between_members_as_percent_of_their_mean_size": 15.4}}}, {"quantity": "the polar phase's e33, in C/m²", "methods_and_checks": ["DFT, for one domain at 0 K, from structures that the learned potential PET-MAD proposed. Each functional has its own relaxations. Signs are for an axis along the polarisation, as counted from the fluorite structure. This quantity wasn't checked against measurements in HfO2 or ZrO2."], "members": [{"member": "Sr", "r²SCAN+rVV10": -1.68, "r²SCAN": -1.63, "PBEsol": -1.61, "LDA": -1.71}, {"member": "Mg", "r²SCAN+rVV10": -1.56, "r²SCAN": -1.51, "PBEsol": -1.52, "LDA": -1.61}, {"member": "Ca", "r²SCAN+rVV10": -1.59, "r²SCAN": -1.52, "PBEsol": -1.52, "LDA": -1.62}, {"member": "Ba", "r²SCAN+rVV10": -1.7, "r²SCAN": -1.66, "PBEsol": -1.64, "LDA": -1.74}], "agreement": {"margin": 0.015, "all methods": {"on_each_member's_sign": {"agree": 4, "disagree": 0}, "on_each_pair's_order": {"agree": 5, "disagree": 0, "too_close_to_tell": 1}}, "r²SCAN against r²SCAN+rVV10": {"on_each_member's_sign": {"agree": 4, "disagree": 0}, "on_each_pair's_order": {"agree": 5, "disagree": 0, "too_close_to_tell": 1}, "mean_difference": 0.0525, "mean_absolute_difference_as_percent_of_the_mean_size": 3.2, "mean_absolute_difference_in_changes_between_members_as_percent_of_their_mean_size": 17.6}, "PBEsol against r²SCAN+rVV10": {"on_each_member's_sign": {"agree": 4, "disagree": 0}, "on_each_pair's_order": {"agree": 5, "disagree": 0, "too_close_to_tell": 1}, "mean_difference": 0.06, "mean_absolute_difference_as_percent_of_the_mean_size": 3.7, "mean_absolute_difference_in_changes_between_members_as_percent_of_their_mean_size": 19.6}, "LDA against r²SCAN+rVV10": {"on_each_member's_sign": {"agree": 4, "disagree": 0}, "on_each_pair's_order": {"agree": 5, "disagree": 0, "too_close_to_tell": 1}, "mean_difference": -0.0375, "mean_absolute_difference_as_percent_of_the_mean_size": 2.3, "mean_absolute_difference_in_changes_between_members_as_percent_of_their_mean_size": 13.7}}}, {"quantity": "the polar phase's d33 with its plane clamped, in pm/V", "methods_and_checks": ["DFT, for one domain at 0 K, from structures that the learned potential PET-MAD proposed. Each functional has its own relaxations. Signs are for an axis along the polarisation, as counted from the fluorite structure. This quantity wasn't checked against measurements in HfO2 or ZrO2."], "members": [{"member": "Sr", "r²SCAN+rVV10": -4.54, "r²SCAN": -4.4, "PBEsol": -4.55, "LDA": -4.66}, {"member": "Mg", "r²SCAN+rVV10": -4.08, "r²SCAN": -3.97, "PBEsol": -4.15, "LDA": -4.23}, {"member": "Ca", "r²SCAN+rVV10": -4.19, "r²SCAN": -4.01, "PBEsol": -4.19, "LDA": -4.29}, {"member": "Ba", "r²SCAN+rVV10": -4.66, "r²SCAN": -4.56, "PBEsol": -4.72, "LDA": -4.84}], "agreement": {"margin": 0.05, "all methods": {"on_each_member's_sign": {"agree": 4, "disagree": 0}, "on_each_pair's_order": {"agree": 5, "disagree": 0, "too_close_to_tell": 1}}, "r²SCAN against r²SCAN+rVV10": {"on_each_member's_sign": {"agree": 4, "disagree": 0}, "on_each_pair's_order": {"agree": 5, "disagree": 0, "too_close_to_tell": 1}, "mean_difference": 0.133, "mean_absolute_difference_as_percent_of_the_mean_size": 3.0, "mean_absolute_difference_in_changes_between_members_as_percent_of_their_mean_size": 12.9}, "PBEsol against r²SCAN+rVV10": {"on_each_member's_sign": {"agree": 4, "disagree": 0}, "on_each_pair's_order": {"agree": 5, "disagree": 0, "too_close_to_tell": 1}, "mean_difference": -0.035, "mean_absolute_difference_as_percent_of_the_mean_size": 0.8, "mean_absolute_difference_in_changes_between_members_as_percent_of_their_mean_size": 12.4}, "LDA against r²SCAN+rVV10": {"on_each_member's_sign": {"agree": 4, "disagree": 0}, "on_each_pair's_order": {"agree": 6, "disagree": 0}, "mean_difference": -0.137, "mean_absolute_difference_as_percent_of_the_mean_size": 3.1, "mean_absolute_difference_in_changes_between_members_as_percent_of_their_mean_size": 12.9}}}, {"quantity": "the monoclinic phase's static permittivity normal to the film, with its long axis (when stress-free) along the film's normal and its twofold axis in the film's plane", "methods_and_checks": ["DFT, for one domain at 0 K, from structures that the learned potential PET-MAD proposed. Each functional has its own relaxations. Against measurements, the static permittivity of stress-free cells in r²SCAN+rVV10 had errors of −31 to +145% (8 values) in HfO2 and its alloys and −11 to +27% (6 values) in ZrO2 and its alloys."], "members": [{"member": "Sr", "r²SCAN+rVV10": 15.2, "r²SCAN": 15.8, "PBEsol": 16.0, "LDA": 15.0}, {"member": "Mg", "r²SCAN+rVV10": 14.8, "r²SCAN": 15.3, "PBEsol": 15.5, "LDA": 14.7}, {"member": "Ca", "r²SCAN+rVV10": 14.9, "r²SCAN": 15.4, "PBEsol": 15.7, "LDA": 14.7}, {"member": "Ba", "r²SCAN+rVV10": 15.5, "r²SCAN": 16.2, "PBEsol": 16.3, "LDA": 15.3}], "agreement": {"margin": 0.2, "all methods": {"on_each_member's_sign": {"agree": 4, "disagree": 0}, "on_each_pair's_order": {"agree": 5, "disagree": 0, "too_close_to_tell": 1}}, "r²SCAN against r²SCAN+rVV10": {"on_each_member's_sign": {"agree": 4, "disagree": 0}, "on_each_pair's_order": {"agree": 5, "disagree": 0, "too_close_to_tell": 1}, "mean_difference": 0.575, "mean_absolute_difference_as_percent_of_the_mean_size": 3.8, "mean_absolute_difference_in_changes_between_members_as_percent_of_their_mean_size": 29.2}, "PBEsol against r²SCAN+rVV10": {"on_each_member's_sign": {"agree": 4, "disagree": 0}, "on_each_pair's_order": {"agree": 5, "disagree": 0, "too_close_to_tell": 1}, "mean_difference": 0.775, "mean_absolute_difference_as_percent_of_the_mean_size": 5.1, "mean_absolute_difference_in_changes_between_members_as_percent_of_their_mean_size": 12.5}, "LDA against r²SCAN+rVV10": {"on_each_member's_sign": {"agree": 4, "disagree": 0}, "on_each_pair's_order": {"agree": 5, "disagree": 0, "too_close_to_tell": 1}, "mean_difference": -0.175, "mean_absolute_difference_as_percent_of_the_mean_size": 1.2, "mean_absolute_difference_in_changes_between_members_as_percent_of_their_mean_size": 12.5}}}, {"quantity": "the tetragonal phase's static permittivity normal to the film, with its fourfold axis in the film's plane", "methods_and_checks": ["DFT, for one domain at 0 K, from structures that the learned potential PET-MAD proposed. Each functional has its own relaxations. Against measurements, the static permittivity of stress-free cells in r²SCAN+rVV10 had errors of −31 to +145% (8 values) in HfO2 and its alloys and −11 to +27% (6 values) in ZrO2 and its alloys."], "members": [{"member": "Mg", "note": "In every method the tetragonal cell has distorted with the cell's own period, and only 15 to 22% of the Hf and Zr that could have eight bonds keep them. That can halve its permittivity.", "r²SCAN+rVV10": 30.8, "r²SCAN": 32.5, "PBEsol": 32.1, "LDA": 30.3}, {"member": "Ba", "note": "In every method the tetragonal cell has distorted with the cell's own period, and only 33 to 37% of the Hf and Zr that could have eight bonds keep them. That can halve its permittivity.", "r²SCAN+rVV10": 37.1, "PBEsol": 40.2, "LDA": 34.4}], "agreement": {"margin": 0.3, "all methods": {"on_each_member's_sign": {"agree": 2, "disagree": 0}, "on_each_pair's_order": {"agree": 1, "disagree": 0}}, "PBEsol against r²SCAN+rVV10": {"on_each_member's_sign": {"agree": 2, "disagree": 0}, "on_each_pair's_order": {"agree": 1, "disagree": 0}, "mean_difference": 2.2, "mean_absolute_difference_as_percent_of_the_mean_size": 6.5, "mean_absolute_difference_in_changes_between_members_as_percent_of_their_mean_size": 28.6}, "LDA against r²SCAN+rVV10": {"on_each_member's_sign": {"agree": 2, "disagree": 0}, "on_each_pair's_order": {"agree": 1, "disagree": 0}, "mean_difference": -1.6, "mean_absolute_difference_as_percent_of_the_mean_size": 4.7, "mean_absolute_difference_in_changes_between_members_as_percent_of_their_mean_size": 34.9}}}]}